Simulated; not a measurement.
{"formula": "Re3Fe2", "space_group": "P4_132", "property": "Bader charges", "method": {"name": "r²SCAN, with Bader's analysis of the density", "program": "our DFT code", "known_error": "In our tests on over 100 crystals, our DFT code's and VASP's mean charges of an element differed by 0.01 e in the median, and by about 0.3 e at most, in perchlorates, where our DFT code's match a calculation with all the electrons."}, "notes": ["A Bader charge is not an oxidation state: in a salt it's usually smaller, and in an alloy it also counts how the atoms share the space.", "Our own script averages the atoms' charges, and gives any maximum of the density on a bond between two like atoms of a non-metal or metalloid to those atoms.", "Electrons between the atoms, as in an electride, count as an atom's unless the density has a maximum there.", "The values leave out spin–orbit coupling.", "The remaining notes are on the crystal's structure and ground state.", "r²SCAN puts the magnetic metals Cr, Fe and Co too low in energy beside many of their compounds, so one that has been made can seem unstable, most of all where that element is among its competing phases.", "r²SCAN can give a metal moments that are too large, or that the real one lacks, and can choose the wrong order."], "values": {"mean_charges_e": {"Re": -0.08, "Fe": 0.11}, "mean_basin_volumes_Å3": {"Re": 15.4, "Fe": 10.0}}, "structure": {"cell": {"a": 6.418}, "sites": [["Re", "12d", 0.125, 0.1989, 0.4489], ["Fe", "8c", 0.0606, 0.0606, 0.0606]], "relaxed_in": "r²SCAN", "starting_structure": "a calculated one from the Materials Project"}, "ground_state": {"method": "r²SCAN", "program": "our DFT code", "energy_above_hull_meV_per_atom": 100, "magnetic_order": "ferromagnetic"}, "run_times": {"this_property": ["Our DFT code, r²SCAN single point with Bader charges (20 atoms, 432 k-points, spin-polarised): 48 s on 16 vCPUs (AMD EPYC)."]}}